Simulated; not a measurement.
{"formula": "CaGa2Te4", "space_group": "I-4", "property": "orbital make-up of the electronic states", "method": {"name": "r²SCAN+rVV10, with Löwdin's projections of the states", "program": "our DFT code", "known_error": "In our tests on 61 crystals, our DFT code and VASP agreed within 0.05 eV on a centre and 1 point on a share nine times in ten, but another choice of orbitals often changes a share by 10 to 60% of itself, and typically moves a centre by 0.1 eV, or by 0.3 for an early metal's d and 0.7 for a metal's p."}, "notes": ["Our DFT code projects the states on free atoms' orbitals, made orthogonal by Löwdin's method, and our own script averages over energy, so counts and shares are approximate.", "A shell's centre is the mean energy of the middle 80% of its filled states, over all its element's atoms, and its marks are the means around their 10% and 90% points. Its count includes its share of the bonds, so a formally empty shell has one too.", "Energies are from the valence-band top, and states are counted down to −17 eV. A shell may have gaps between its marks, so its centre is a mean and needn't be a level. Weight in a distant band can pull a mark far out, and the centre too.", "The shares of the highest filled and the lowest empty state are means over any states that are degenerate with them. Those within 0.3 eV can differ, since a flatter band nearby can outweigh that state.", "The rest of the states lies in shells that aren't named, such as most elements' outer s, or in no orbital, as between the atoms. Most metals' empty p shells aren't projected on, so their neighbours' counts and shares take in part of that weight.", "The empty d shell of Ca is projected on for the shares, and not for the counts.", "The d shell of Ca is wide enough to take in part of the neighbours' states, so its weight in the filled states can be too high.", "These states are calculated without spin–orbit coupling, which would split Te 5p.", "The remaining notes are on the crystal's structure and ground state.", "The gap in r²SCAN+rVV10 is typically 20 to 30% too narrow, by our tests.", "With spin–orbit coupling a gap in r²SCAN+rVV10 is usually too narrow, so it needn't be nearer the real one than the gap without."], "structure": {"cell": {"a": 7.114, "c": 9.066}, "sites": [["Ca", "2a", 0, 0, 0], ["Ga", "2b", 0, 0, 0.5], ["Ga", "2c", 0, 0.5, 0.25], ["Te", "8g", 0.2121, 0.2216, 0.3434]], "relaxed_in": "r²SCAN+rVV10", "starting_structure": "a calculated one from the Open Quantum Materials Database"}, "values": {"filled_shells": {"Ga 4s": {"electrons_per_atom": 1.1, "centre_eV": -6.61, "lower_mark_eV": -11.4, "upper_mark_eV": -3.8}, "Ga 4p": {"electrons_per_atom": 1.9, "centre_eV": null, "lower_mark_eV": null, "upper_mark_eV": -0.9}, "Te 5s": {"electrons_per_atom": 1.7, "centre_eV": -10.36, "lower_mark_eV": -11.5, "upper_mark_eV": -6.3}, "Te 5p": {"electrons_per_atom": 4.5, "centre_eV": -1.73, "lower_mark_eV": -4.5, "upper_mark_eV": -0.3}}, "shares_within_0.3_eV_of_the_valence_band_top_percent": {"Te 5p": 89, "Ga 4p": 5, "Ca 3d": 2, "Te 5s": 1, "the rest": 2}, "shares_within_0.3_eV_of_the_conduction_band_bottom_percent": {"Te 5p": 38, "Ga 4s": 34, "Ca 3d": 13, "Ga 4p": 6, "Te 5s": 2, "the rest": 7}, "shares_of_the_highest_filled_state_percent": {"Te 5p": 92, "Ga 4p": 4, "Ca 3d": 1, "Te 5s": 1, "the rest": 2}, "shares_of_the_lowest_empty_state_percent": {"Te 5p": 35, "Ga 4s": 33, "Ca 3d": 19, "Ga 4p": 6, "the rest": 6}}, "ground_state": {"method": "r²SCAN+rVV10", "program": "our DFT code", "energy_above_hull_meV_per_atom": 75, "magnetic_order": "none"}, "notes_on_the_results": {"notes": ["Part of Ga 4p lies far down, among the s bands, which pull its lower mark down to −10.6 eV, and can pull its centre too, which comes out at −4.35 eV, so neither is given as a value.", "The remaining notes are on the crystal's structure and ground state.", "Another structure of this formula, one built by analogy with a form of SrGa₂Te₄, in space group Cccm, lies 53 meV per atom below the crystal."]}, "run_times": {"this_property": ["Our DFT code, r²SCAN+rVV10 single point with density of states, 2 runs (7 atoms, 5×5×5 k-mesh, 11×11×11 k-mesh for the density of states): 32 to 35 s each on 16 vCPUs.", "Of these, the runs added for the analysis of the shells (methods run: r²SCAN+rVV10) used 9.3 vCPU-minutes.", "Of these, the runs added for the analysis of the band edges (methods run: r²SCAN+rVV10) used 8.5 vCPU-minutes.", "A calculation may also rest on runs that weren't added for it."]}}